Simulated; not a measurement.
{"formula": "CaNi2(P2O7)2", "space_group": "P1", "property": "relaxed structure and formation energy", "method": {"name": "r²SCAN+U (U = 2.4 eV on Ni)", "program": "dft", "known_error": "On oxides and halides with a U in our tests, it missed measured formation enthalpies by 0.03 eV per atom and volumes by 1% on average. Its competing phases and elements may have used any of our builds. Put on one zero, their energies agreed within 0.13 meV per atom in nine of ten, but about one magnetic run in fifty ended in another state."}, "notes": ["The hull is built from a list of measured and predicted phases of these elements, in the same method. Most of those were relaxed by a learned potential and then loosely by DFT, which in a few left the potential's cell as it was.", "The energies of the metals with a U, and of O₂, F₂ and Cl₂, each have a shift that is fitted to measured formation enthalpies.", "A label such as Ni1 counts that element's sites, in the structure's order.", "The formation energy is relative to fcc Ca, Ni's fitted energy, black P (measured enthalpies usually start from red P or else from white P, which lies higher) and O₂'s fitted energy.", "Its gap is called direct or indirect in the zone of the magnetic cell, which is twice as large as the crystal's primitive cell and folds its bands.", "In our tests on oxides, the gap in r²SCAN with a U missed measured ones by 0.5 eV on average, and was about as often too wide as too narrow.", "r²SCAN+U can choose the wrong magnetic order, or give one to a crystal that really has none."], "caution": "Some of these results are doubtful; see the notes after them.", "values": {"formation_energy_eV_per_atom": -2.207, "energy_above_hull_meV_per_atom": 109, "band_gap_eV": 0.4, "gap_is_direct": false, "least_direct_gap_eV": 0.42, "density_g_per_cm3": 3.38, "volume_Å3_per_atom": 11.81, "magnetic_order": "antiferromagnetic", "kind_of_order_is_decided_in_this_method": true, "net_moment_μB_per_formula_unit": 0.0, "dimensions_of_bonding": 3, "is_polar": true, "nearest_neighbours_Å": {"P–O": 1.48, "Ni–O": 1.99, "Ca–O": 2.23}, "neighbours": {"Ca": "8 O at 2.23 to 2.91 Å [1 more O at 3.25 Å]", "Ni1 and Ni2": "6 O at 1.99 to 2.15 Å [NiO₆ octahedron, angles 79 to 102°]", "P1, P2, P3 and P4": "4 O at 1.48 to 1.61 Å", "O1 and O10": "2 P at 1.59 to 1.61 Å (134 to 139° apart)", "O2, O6 and O7": "1 P at 1.49 to 1.53 Å and 1 Ni at 1.99 to 2.04 Å (P–O–Ni 131 to 157°)", "O3": "1 P at 1.56 Å, 2 Ni at 2.08 and 2.12 Å and 1 Ca at 2.75 Å", "O4 and O13": "1 P at 1.50 to 1.51 Å, 1 Ni at 2.07 to 2.10 Å (P–O–Ni 130 to 131°) and 1 Ca at 2.71 to 2.91 Å", "O5, O9 and O12": "1 P at 1.52 to 1.53 Å, 1 Ni at 2.03 to 2.15 Å (P–O–Ni 128 to 141°) and 1 Ca at 2.34 to 2.49 Å", "O8": "1 P at 1.53 Å and 2 Ni at 2.03 and 2.11 Å", "O11 and O14": "1 P at 1.48 to 1.52 Å and 1 Ca at 2.23 to 2.34 Å"}, "shortest_distances_of_other_pairs_Å": {"Ca–P": 3.12, "Ni–Ni": 3.16, "Ca–Ni": 3.6}, "lowest_mixture_of_other_formulas": [{"formula": "CaNi3(P2O7)2", "space_group": "P2_1/c", "share_of_atoms": 0.524, "formation_energy_eV_per_atom": -2.362, "structure_is_from": "the Materials Project"}, {"formula": "CaNiP4O12", "space_group": "C2/c", "share_of_atoms": 0.429, "formation_energy_eV_per_atom": -2.517, "structure_is_from": "the Materials Project"}, {"formula": "O2", "share_of_atoms": 0.048}], "energy_above_that_mixture_meV_per_atom": 109}, "structure": {"cell": {"a": 6.425, "b": 6.544, "c": 6.437, "alpha": 67.09, "beta": 88.53, "gamma": 84.12}, "sites": [["Ca", "1a", -0.0246, 0.0277, -0.0611], ["Ni", "1a", 0.2226, 0.1703, 0.387], ["Ni", "1a", 0.5112, 0.3751, 0.9662], ["P", "1a", 0.0057, 0.5015, 0.9343], ["P", "1a", 0.2468, 0.6386, 0.5059], ["P", "1a", 0.4892, 0.9058, 0.8459], ["P", "1a", 0.7313, 0.0556, 0.4269], ["O", "1a", 0.0703, 0.6469, 0.6802], ["O", "1a", 0.203, 0.4673, 0.4115], ["O", "1a", 0.1925, 0.3204, 0.0369], ["O", "1a", 0.2456, 0.8746, 0.3367], ["O", "1a", 0.2821, 0.0225, 0.7252], ["O", "1a", 0.4522, 0.5336, 0.6364], ["O", "1a", 0.4733, 0.6712, 1.0072], ["O", "1a", 0.5396, 0.2124, 0.3066], ["O", "1a", 0.5853, 0.0596, 0.9371], ["O", "1a", 0.6483, 0.8837, 0.6561], ["O", "1a", 0.8131, 0.922, 0.2889], ["O", "1a", 0.8247, 0.3775, 0.9159], ["O", "1a", 0.909, 0.1571, 0.4892], ["O", "1a", 0.9614, 0.6619, 0.0451]], "relaxed_in": "r²SCAN+U (U = 2.4 eV on Ni)", "before_relaxation": {"source": "a calculated one from the Materials Project", "space_group": "P1", "cell": {"a": 6.446, "b": 6.602, "c": 6.787, "alpha": 65.83, "beta": 87.59, "gamma": 83.09}, "sites": [["Ca", "1a", 0, 0, 0], ["Ni", "1a", 0.2194, 0.1763, 0.3912], ["Ni", "1a", 0.5155, 0.3756, 0.9647], ["P", "1a", 0.0054, 0.4997, 0.9346], ["P", "1a", 0.2493, 0.63, 0.5201], ["P", "1a", 0.4922, 0.9158, 0.8369], ["P", "1a", 0.7293, 0.0518, 0.4214], ["O", "1a", 0.0783, 0.6486, 0.6928], ["O", "1a", 0.1869, 0.4739, 0.4245], ["O", "1a", 0.1959, 0.3232, 0.0467], ["O", "1a", 0.2523, 0.8699, 0.353], ["O", "1a", 0.2785, 0.031, 0.7277], ["O", "1a", 0.4571, 0.5234, 0.6417], ["O", "1a", 0.4724, 0.6772, 0.9949], ["O", "1a", 0.5365, 0.2119, 0.3013], ["O", "1a", 0.5861, 0.0576, 0.9333], ["O", "1a", 0.6485, 0.8934, 0.6537], ["O", "1a", 0.8059, 0.8973, 0.3105], ["O", "1a", 0.8334, 0.3673, 0.9157], ["O", "1a", 0.9068, 0.1648, 0.4569], ["O", "1a", 0.9413, 0.6608, 0.0354]]}}, "notes_on_the_results": {"notes": ["DFT reaches this structure both by itself and after a learned potential has taken the relaxation's first steps. No distortion of lower symmetry was looked for, except any that an order of spins or orbitals brings, so the crystal may be unstable against one.", "Through its 8 O, Ca shares edges with 3 Ni and 1 P, and corners with 1 Ni and 6 P. Through its 6 O, Ni1 shares edges with 2 Ca and 1 Ni, and corners with 6 P. Through its 6 O, Ni2 shares edges with 1 Ca and 1 Ni, and corners with 1 Ca and 6 P. Through its 4 O, P1 shares an edge with 1 Ca, and corners with 1 Ca, 3 Ni and 1 P (P–O–P 139°). Through its 4 O, P2 shares corners with 1 Ca, 3 Ni and 1 P (P–O–P 139°). Through their 4 O, P3 and P4 each share corners with 2 Ca, 3 Ni and 1 P (P–O–P 134°).", "No other structure of this formula was found to lie lower.", "Occupations of the d shells' natural orbitals, out of 1 for each spin, with U = 2.4 eV on Ni: Ni1, majority 1.00 × 3, 0.99 × 2 and minority 1.00, 0.99, 0.96, 0.13, 0.12; Ni2, majority 1.00 × 3, 0.99 × 2 and minority 1.00 × 2, 0.91, 0.14, 0.12.", "The electrons with a U may settle in several states, and this is the lowest that a search found in this cell."]}, "run_times": {"relaxation_and_ground_state": ["The learned potential PET-OMat, first guess at the structure, which DFT may not use (21 atoms): 18 s on 4 vCPUs (AMD EPYC).", "r²SCAN+U single point, 29 runs (spin-polarised): from 13 s (21 atoms, 48 k-points) to 80 s (42 atoms, 90 k-points) on 16 vCPUs (AMD EPYC), summing to 16 min.", "r²SCAN+U single point (21 atoms, 48 k-points, light settings): 21 s on 4 vCPUs (AMD EPYC).", "r²SCAN+U search for the lowest filling of the orbitals, 3 runs (spin-polarised, light settings): from 45 s (42 atoms, 6 k-points) to 2.3 min (21 atoms, 12 k-points) on 4 vCPUs (AMD EPYC), summing to 5.4 min.", "r²SCAN+U relaxation, 6 runs: from 22 s (21 atoms, 180 k-points, 2 steps) to 2.7 min (42 atoms, 48 k-points, spin-polarised, 7 steps) on 16 vCPUs (AMD EPYC), summing to 7.3 min.", "r²SCAN+U single point with band energies, 2 runs (42 atoms, 90 k-points, spin-polarised): 2.3 min (bands at 46 k-points) and 4.4 min (bands at 185 k-points) on 16 vCPUs (AMD EPYC).", "Together these used 8.4 vCPU-hours."]}}